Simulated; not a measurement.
{"formula": "LiCdNp2O8", "space_group": "Cmm2", "property": "magnetic ground state among collinear orders", "method": {"name": "r²SCAN+U (U = 1 eV on Np)", "program": "dft", "known_error": "Our tests don't give its error for the magnetic order of a compound of Np or Pu, and it can choose the wrong order, or give one to a crystal that really has none."}, "notes": ["The moments are spins alone, and a site's is that within a sphere whose radius is about 0.4 of its atom's shortest bond.", "A label such as Np1 counts that element's sites, in the structure's order.", "The values with spin–orbit coupling rest on a further run, with no atom moved and the spins started along c. All the others leave it out. A small change in an actinide's spin doesn't show that the coupling matters little.", "The moments on neptunium are the spins alone, without the orbital moment, which opposes the spin and is usually as large or larger. The real moments on neptunium, and their order, may be quite different, or they may vanish.", "With spin–orbit coupling a gap in r²SCAN+U is usually too narrow, so it needn't be nearer the real one than the gap without.", "With a U, an order of the f orbitals can distort a crystal far more than it really does."], "caution": "Some of these results are doubtful; see the notes after them.", "structure": {"cell": {"a": 6.654, "b": 6.89, "c": 6.964}, "sites": [["Li", "2a", 0, 0, 0], ["Cd", "2a", 0, 0, 0.4963], ["Np", "2b", 0, 0.5, 0.2438], ["Np", "2b", 0, 0.5, 0.7532], ["O", "4d", 0.2193, 0, 0.2405], ["O", "4d", 0.2207, 0, 0.7547], ["O", "4e", 0, 0.3164, 0.9898], ["O", "4e", 0, 0.3173, 0.5058]], "relaxed_in": "r²SCAN+U (U = 1 eV on Np)", "starting_structure": "a calculated one from the Alexandria database"}, "values": {"magnetic_order": "antiferromagnetic", "kind_of_order_is_decided_in_this_method": false, "net_moment_μB_per_formula_unit": 0.0, "site_moments_μB": {"Np1": [0.9, -0.9], "O1": [0.04, -0.04]}, "with_spin_orbit": {"sizes_of_spin_moments_μB": {"Np": {"from": 0.0, "to": 0.82}}}, "without_it_on_the_same_k_points": {"sizes_of_spin_moments_μB": {"Np": {"from": 0.0, "to": 0.9}}}, "list_of_orders": [{"order": "the ground state's order (spins opposed in half of the Np1–Np1 pairs at 4.79 Å and none at 6.96 Å)", "energy_meV_per_magnetic_atom": -0.4}, {"order": "spins opposed in all of the Np1–Np1 pairs at 4.79 Å and none at 6.96 Å", "energy_meV_per_magnetic_atom": -0.3}, {"order": "spins opposed in half of the Np1–Np1 pairs at 4.79 Å and all at 6.96 Å", "energy_meV_per_magnetic_atom": -0.2}, {"order": "parallel spins", "energy_meV_per_magnetic_atom": 0}]}, "ground_state": {"method": "r²SCAN+U", "program": "dft", "energy_above_hull_meV_per_atom": 52}, "notes_on_the_results": {"notes": ["By their coarse meshes of k-points, the list's energies can be several meV off.", "The lowest orders that were compared lie within 1 meV per magnetic atom of each other, so in this method the crystal would order only below about 10 K, if at all, unless other pairs of spins couple more strongly.", "The crystal's relaxation began in space group C2/m with 12 atoms in the primitive cell, and didn't keep that symmetry.", "The magnetic order is undecided, since the lowest states are too close to rank with confidence. One of them has a net moment of 1.0 μB per formula unit, and the values are for another. Spins are opposed in half of the Np1–Np1 pairs at 4.79 Å and in all at 6.65 Å. The spins form alternating (110) layers, 4.8 Å apart.", "This is the lowest state found from seven collinear starts. The list's distances and energies, per magnetic atom, are from rougher runs with fewer k-points, on the structure relaxed from parallel spins. With the two compared states relaxed and with the full k-points, this state lies 0.3 meV per magnetic atom below parallel spins. In the rougher runs, an opposed order at +0.2 meV per magnetic atom has a gap in r²SCAN+U that is 0.06 eV wider than parallel spins'. The list leaves out further states, from +0.2 up. The atoms that count as magnetic here are half of the Np.", "The electrons with a U may settle in several states, and this is the lowest that a search found in this cell. The orbitals with a U have less symmetry than the starting structure, and the atoms were free to follow. A run that starts from free atoms' orbitals, with high parallel spins, ends instead in a metal. That lies 16 meV per atom above the lowest state that a search of the orbitals finds, with both on a starting guess that a learned potential had relaxed and DFT hadn't."]}}